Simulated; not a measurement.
{"formula": "MgGe2O5", "space_group": "P-1", "property": "point defect", "of": {"defect": "N on O's site", "site": ["O", "2i", 0.408, 0.1965, 0.0045]}, "method": {"name": "r²SCAN supercell at one k-point, searched from several starting structures in PBEsol, relaxed in VASP, given its energies by single points in our DFT code, corrected for its size, and set against HSE06's band edges", "program": "VASP 6.6.1 for the supercells' structures, with our DFT code for their energies, our DFT code for the band edges and the permittivity, and pydefect 0.10.1 for the correction", "known_error": "Twenty-four acceptors' levels were 0.26 eV from measured ones on average, and mostly too deep; formation energies were 0.5 eV off for Schottky and Frenkel pairs, nearly all in halides, and a like calculation of neutral oxygen vacancies was 0.8 eV off. All those tests but the oxygen vacancies' had VASP's energies for the supercells, and not our DFT code's. The cells weren't relaxed again in our DFT code, which would usually change the energies only slightly. A capture's relaxation and emission peak are more sensitive to that."}, "notes": ["The remaining notes are on the crystal's structure and ground state.", "The gap in r²SCAN is typically 20 to 30% too narrow, by our tests."], "caution": "Some of these results are doubtful; see the notes after them.", "structure": {"cell": {"a": 5.081, "b": 5.491, "c": 6.727, "alpha": 105.87, "beta": 97.64, "gamma": 111.55}, "sites": [["Mg", "2i", 0.3628, 0.7321, 0.2604], ["Ge", "1a", 0, 0, 0], ["Ge", "1b", 0, 0, 0.5], ["Ge", "2i", 0.3083, 0.678, 0.7593], ["O", "2i", 0.0087, 0.356, 0.1507], ["O", "2i", 0.1215, 0.9542, 0.2504], ["O", "2i", 0.2847, 0.8559, 0.5776], ["O", "2i", 0.3122, 0.359, 0.6218], ["O", "2i", 0.408, 0.1965, 0.0045]], "relaxed_in": "r²SCAN", "starting_structure": "a guess, made by putting other elements into another crystal's structure, and relaxing or resizing it with learned potentials"}, "values": {"host_band_gap_eV": 4.66, "stable_charges": [3, 2, 1, 0, -1], "transition_levels": [{"charges": "+3/+2", "above_valence_band_eV": null, "below_conduction_band_eV": null}, {"charges": "+2/+1", "above_valence_band_eV": null, "below_conduction_band_eV": null}, {"charges": "+1/0", "above_valence_band_eV": 1.85, "below_conduction_band_eV": 2.81}, {"charges": "0/-1", "above_valence_band_eV": 2.6, "below_conduction_band_eV": 2.06}], "formation_energy_with_fermi_level_at_valence_band_top_eV": {"+3": null, "+2": -0.16, "+1": null, "0": 2.76, "-1": 5.36}, "formation_energy_with_fermi_level_in_mid_gap_eV": 2.76, "growth_for_these_energies": {"favours_the_defect": "most", "chemical_potentials_from_elements_at_0_K_eV": {"N": -1.03, "O": -2.73}, "in_equilibrium_with": ["the phases into which the crystal would decompose, in its place", "elemental Ge", "N₂ gas at 1000 K and 1 bar", "solid GeO₂ from the Materials Project"]}, "unpaired_electrons": {"+3": null, "+2": 1, "+1": null, "0": 1, "-1": 0}, "capture_of_a_carrier": {"charge_before": -1, "captures": "hole", "zero_phonon_line_eV": 2.6, "relaxation_energy_eV": 1.41, "mean_phonon_energy_meV": 47, "huang_rhys_factor": 30.1, "classical_barrier_to_nonradiative_capture_eV": 0.25, "emission_peak_if_radiative_eV": 1.19, "emission_width_at_300_K_eV": 0.71}}, "ground_state": {"method": "r²SCAN", "program": "our DFT code", "energy_above_hull_meV_per_atom": 33, "magnetic_order": "none"}, "notes_on_the_results": {"notes": ["Charges from +3 to −1 were calculated, in a supercell of 80 atoms whose images lie 9.6 Å apart. There, at one mean-value k-point, away from Γ, VASP relaxed 17 defect structures with PBEsol, and then, with r²SCAN, the best at each charge that the defect held. A relaxation stops, often at its first step in the second functional, once it is predicted to gain under 4 meV more in the first or 8 meV in the second, and that gain is counted. One that runs out of steps may have up to 50 meV left. The size correction (after Kumagai and Oba) uses a static permittivity of 10.5 to 12.9 by axis. Of three sites it is on the one that is lowest at a charge of −1, by 0.37 and 0.51 eV in PBEsol. Its other charges were started only there, and on another site its levels may differ. Of the five sites that O has, only three were calculated.", "Aligned by the mean electrostatic potential, HSE06's valence-band top lies 0.89 eV below r²SCAN's, and its conduction-band bottom 0.30 eV above r²SCAN's, whose gap is 3.48 eV with the supercell's settings. Unless it is said below, a deep level stays put while those edges move, so its depth changes by that edge's shift.", "The formation energies and levels are from single points in our DFT code with r²SCAN, at the same k-point, on the structures that VASP relaxed: the perfect cell's and the defect's at charges of +3, +2, +1, 0 and −1. The elements' energies are our DFT code's too, as the chemical potentials are. The structures, the spins, the orbitals that decide which states count and the relaxation that follows a capture are VASP's. So are r²SCAN's own gap and band edges above, and the energy by which the perfect crystal traps a carrier, which therefore compares only roughly with the energies here.", "At a charge of −1, it has 3 Ge at 1.81 to 2.18 Å and 1 Mg at 2.21 Å, where O had 2 Ge at 1.77 to 1.95 Å and 1 Mg at 2.30 Å, and lies 0.3 Å off the site. At a charge of 0, with one unpaired electron and 70% of the atoms' spin on one N, it has 2 Ge at 1.85 to 1.98 Å and 1 Mg at 2.26 Å, where O had 2 Ge at 1.77 to 1.95 Å and 1 Mg at 2.30 Å. At a charge of +1, it has 1 O at 1.55 Å, 2 Ge at 1.85 to 2.09 Å and 1 Mg at 2.33 Å, where O had 2 Ge at 1.77 to 1.95 Å and 1 Mg at 2.30 Å, and lies 0.5 Å off the site. At a charge of +2, with one unpaired electron and 60% of the atoms' spin on one N, it has 1 O at 1.40 Å and 1 Ge at 1.90 Å, where O had 2 Ge at 1.77 to 1.95 Å and 1 Mg at 2.30 Å (of which 1 Mg is now 2.73 Å away and 1 Ge is now 2.18 Å away), and lies 0.6 Å off the site. At a charge of +3, it has 2 O at 1.48 Å and 1 Ge at 1.92 Å, where O had 2 Ge at 1.77 to 1.95 Å and 1 Mg at 2.30 Å (of which 1 Mg is now 3.19 Å away and 1 Ge is now 2.17 Å away), and lies 0.9 Å off the site.", "These energies put the crystal 33 meV per atom above its competing phases of other formulas, so it is taken as level with them, which narrows the chemical potentials' range or fixes them.", "At a charge of −1 the defect can capture a hole from the valence-band top, which frees 2.60 eV. The atoms then move, by 3.0 amu^½ Å in mass-weighted distance, and give 1.41 eV to phonons, so the emission peaks at 1.19 eV. Of that relaxation, 0.40 eV is the correction for the cell's size, mostly for the ions' polarisation beyond it. The motion and its forces are only those within the cell. By the forces that set off that motion, the phonons' mean energy is 47 meV, and so the Huang–Rhys factor is 30. That makes the band 0.60 eV wide at half its height in the cold, and 0.71 eV at 300 K. The two states' parabolas cross 0.25 eV up, which is the classical barrier to capture without light. Any error in HSE06's gap passes into these energies. Stiff modes rule the phonons' mean energy, so the Huang–Rhys factor is a lower bound. The hole is taken from its band's edge, though by this method it first traps itself in this crystal, by 0.91 eV, which would lower the zero-phonon line by as much. In our tests in GaN, this method's emission peaks were 0.15 to 0.9 eV too low.", "N₂ and O₂ are taken as no richer than at 1000 K and 1 bar, and all else is at 0 K. With the Fermi level near enough to the valence-band top its energy is below zero, so it would form until it had pushed the Fermi level back.", "The level (+3/+2) lies inside r²SCAN's own valence band, and would leave the gap if it moved with that edge to HSE06's. By this method, the last hole at a charge of +3 and +2 is bound hardly more deeply, if at all, than one that traps itself in the perfect crystal, which gains 0.91 eV with its self-interaction avoided. So it may belong or pass to the host, and those charges may not be stable. The charge +2 came out stable by no more than this method's error, so it may not be stable at all. Only the nearest neighbours are listed, so longer bonds may be left out. HSE06 often makes so wide a gap too narrow, by a few tenths of an eV or, in the widest, by over 2 eV, so levels may lie further from one edge or both than is given, and one just inside the true gap may be missed. The edges' error also passes into the formation energies of charged states, and of those with a shallow or localised carrier.", "With two or more holes, this defect may have a lower structure than the search found, since the atoms around it can then bond or move in more ways than were tried. So the values that this is likeliest to change aren't given, and the others are for the structures that were found.", "The remaining notes are on the crystal's structure and ground state.", "Learned potentials relaxed some other structures of this formula and put them higher, and DFT didn't calculate them, so one may still be lower."]}, "run_times": {"this_property": ["Our DFT code, r²SCAN single point (16 atoms, 60 k-points): 7 s on 4 vCPUs (AMD EPYC).", "Our DFT code, HSE06 single point with band energies (16 atoms, 48 k-points, bands at 1 k-point): 63 s on 16 vCPUs (AMD EPYC).", "Our DFT code, r²SCAN single point with band energies (16 atoms, 120 k-points, bands at 4 k-points): 7 s on 16 vCPUs (AMD EPYC).", "Our DFT code, r²SCAN DFPT Γ-point phonons, permittivity and Born charges with their ground state (16 atoms, 60 k-points, further k-points of its own for the field's response): 37 s on 16 vCPUs (AMD EPYC).", "pydefect, finite-size charge corrections, 19 runs: 2 to 3 s each on 4 vCPUs (AMD EPYC), summing to 44 s.", "Our DFT code, r²SCAN single point, 6 runs (80 atoms, 1 k-point): from 15 s to 48 s (spin-polarised) on 4 vCPUs (Intel Xeon), summing to 3.0 min.", "Its runs, timed or not, include those on the perfect crystal, and any on an element, but not those behind its hull of competing phases."]}}